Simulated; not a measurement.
{"formula": "CsRbPtS2", "space_group": "Imm2", "property": "Bader charges", "method": {"name": "r²SCAN+rVV10, with Bader's analysis of the density", "program": "our DFT code", "known_error": "In our tests on over 100 crystals, our DFT code's and VASP's mean charges of an element differed by 0.01 e in the median, and by about 0.3 e at most, in perchlorates, where our DFT code's match a calculation with all the electrons."}, "notes": ["A Bader charge is not an oxidation state: in a salt it's usually smaller, and in an alloy it also counts how the atoms share the space.", "Our own script averages the atoms' charges, and gives any maximum of the density on a bond between two like atoms of a non-metal or metalloid to those atoms.", "The values leave out spin–orbit coupling.", "The remaining notes are on the crystal's structure and ground state.", "The gap in r²SCAN+rVV10 is typically 20 to 30% too narrow, by our tests."], "structure": {"cell": {"a": 3.664, "b": 7.371, "c": 10.079}, "sites": [["Cs", "2a", 0, 0, 0], ["Rb", "2a", 0, 0, 0.3828], ["Pt", "2b", 0, 0.5, 0.1888], ["S", "4d", 0, 0.206, 0.6892]], "relaxed_in": "r²SCAN+rVV10", "starting_structure": "a calculated one from the Open Quantum Materials Database"}, "values": {"mean_charges_e": {"Cs": 0.76, "Rb": 0.8, "Pt": 0.07, "S": -0.81}, "mean_basin_volumes_Å3": {"Cs": 32.9, "Rb": 26.8, "Pt": 23.5, "S": 26.4}}, "ground_state": {"method": "r²SCAN+rVV10", "program": "our DFT code", "energy_above_hull_meV_per_atom": 10, "magnetic_order": "none"}, "run_times": {"this_property": ["Our DFT code, r²SCAN+rVV10 single point with Bader charges (5 atoms, 288 k-points): 21 s on 4 vCPUs (Intel Xeon)."]}}